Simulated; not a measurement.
{"defect": "interstitial H", "place": "1.9 Å from the electrode's outer plane at interface 1", "stack": "amorphous HfO₂ between Pt(111) electrodes", "series": ["Interstitial H, in a stack of amorphous HfO₂ between Pt(111) electrodes, by its depth", "Interstitials at interface 1, in a stack of amorphous HfO₂ between Pt(111) electrodes, by the element", "Interstitial H at the interface, for amorphous HfO₂ between electrodes, by the electrode"], "model": "The clean cell has 213 atoms and an area of 101 Å², with sides of 10.0 and 10.0 Å. It repeats the electrode and the oxide with no vacuum, so it's a shorted capacitor with two interfaces, whose outer planes of metal are 19.1 Å apart. The electrode is 5 atomic planes of fcc Pt(111). It has r²SCAN's lattice. The oxide has its exact formula, with no further oxygen for the electrode. So thin a glass lies partly in layers along the electrodes. The learned potential PET-MAD melted the oxide and cooled it over 19 ps to its bulk's density, with springs that kept the electrode whole and the layers from mixing. r²SCAN took the lowest of 3 such stacks, tried 28 local disturbances on it (none of the last round lowered it by over 0.06 eV), and relaxed its atoms and period. It is one model, and a real interface has many structures. A barrier comes from a straight line through the oxide's inner potentials, extended towards the metal, though in a glass they can bend. ", "method": "Plane-wave PAW DFT, with waves that fade out about a cutoff of 510 eV and end at 561, a shifted 2×2×1 k-mesh and 0.2 eV of Gaussian smearing, extrapolated to none. The meta-GGA r²SCAN relaxed all the atoms. The screened hybrid HSE06, the meta-GGA LAK and the GGA PBEsol are single points on its structures. Each functional's last run had a search for lower electronic states, and a free spin unless a note says otherwise. A hybrid gives the oxide the widest gap of these, and is the least suited to the metal. The learned potential PET-MAD tried it in 14 voids of this region, and relaxed 26 more starts around the best. r²SCAN relaxed 3 of the resulting forms. Before r²SCAN's lowest form was chosen, another learned potential relaxed 64 distortions of the best so far, and r²SCAN relaxed 3 of the new forms that it gave. The lattice is the clean stack's. Every formation energy includes r²SCAN's step to a 4×4×1 mesh, which is +0.01 eV. The oxide's band edges are its bulk's in the same functional, lined up by the potential at its inner atoms. A glass's lie in the tails of its bands. The cell is neutral, so any charge on the defect comes from the electrodes, whose Fermi level sets it. Every value is for this cell's 9.9 × 10¹³ defects per cm², with no correction to a lone defect. Inside the oxide that density favours smaller charges, lowers a positive defect's levels and raises a negative one's. No value has vibrations or temperature.", "known_errors": "Against 10 measured barriers for electrons, in stacks with stoichiometric interfaces, HSE06 was 1.34 eV off on average (42% of their size), mostly too low. That failed our check, as it did no better between like cases than predicting no change. Against 8 measured barriers for electrons, in stacks with oxidised interfaces, HSE06 was 0.80 eV off on average (25% of their size), mostly too low. That failed our check, as it did no better between like cases than predicting no change. A defect's shift of the barrier had the measured sign in 9 of 9 cases in HSE06, as a median over sites, though 7 of those medians were under 0.1 eV. No formation energy or size of a shift was checked. Where this model's barriers differ from a real gate's, a defect inside the oxide can take another charge there, and its energy differs by about its charge times that. In r²SCAN, doubling the cell's area (at one k-point) lowered the formation energies of charged defects inside the oxide by 0.07 to 0.21 eV in HfO₂ (four cases, averaging 3.5% of their mean size) and by 0.4 to 0.5 eV in SiO₂ (three, 23%). It moved two in amorphous Al₂O₃ by −0.1 and +0.7 eV, the second of which had rebuilt the small cell's glass, and two at an interface by up to 0.06 eV. A harder search, from other random starts, agreed within 0.02 eV in 22 of 23 sampled cases, and lowered one O vacancy in a glass by 1.4 eV (23%). Both used only PET-MAD. Further starts from another learned potential lowered 5 of 50 cases by over 0.1 eV, by a median of 0.4 eV (19%) and up to 4.8, and the method says whether this case had those. No search annealed, so a lower form can still be missed, above all in a glass.", "notes": ["With a free spin HSE06 makes a false magnet of this electrode (0.46 μB on its average atom), so its values here have no spin.", "With a free spin LAK makes a false magnet of this electrode (0.43 μB on its average atom), so its values here have no spin."], "conventions": "A formation energy exchanges atoms with H₂ molecules. Edges and peaks count from the Fermi level, and the near atoms' places from the defect, with z rising through the oxide from interface 1 to 2. The barrier runs from the Fermi level to the oxide's conduction edge. The bands' shift fades towards a far electrode because the two are shorted. The barrier's shift follows that of the bands back to the nearer interface, and a positive one raises the electrode's effective work function. A peak is one in the density of Kohn–Sham states on the oxide's atoms near the defect, between −5 and +2.8 eV, and isn't a charge transition level. An orbital of both spins that lay wholly on those atoms would count as two states.", "formation_energy_eV": {"HSE06": -1.0, "LAK": -0.76, "r²SCAN": -0.86, "PBEsol": -1.0}, "electron_barrier_of_the_clean_interface_eV": {"HSE06": 3.23, "LAK": 2.77, "r²SCAN": 2.7, "PBEsol": 2.36}, "shift_of_that_barrier_eV": {"HSE06": -0.19, "LAK": -0.17, "r²SCAN": -0.16, "PBEsol": -0.13}, "agreement_of_the_functionals": {"formation_energy": "the same sign in all, with a spread of 0.24 eV, or 27% of its mean size", "shift_of_the_barrier": "the same sign in all, with a spread of 0.06 eV, or 37% of its mean size"}, "relaxed_structure": {"r²SCAN": {"bonds_angstrom": {"H214": {"O174": 0.99}}, "largest_move_of_a_host_atom_angstrom": {"within 5 Å": 0.16, "beyond": 0.04}, "near_atoms_angstrom": {"H214": [0.0, 0.0, 0.0], "O174": [0.17, 0.48, 0.85], "Pt63": [-0.01, -0.25, -2.12], "O76": [-2.62, -0.28, 0.35], "O115": [-0.73, -2.6, 0.18], "Hf204": [1.76, -0.31, 2.13], "Hf143": [-1.55, 0.73, 2.31], "Hf96": [0.27, 2.84, 0.39], "O127": [1.9, -2.08, 1.0], "Pt64": [0.74, 2.3, -2.12], "Pt75": [-1.97, 1.82, -1.98], "Pt74": [-2.75, -0.78, -1.76], "Pt67": [2.66, 0.36, -2.03], "O98": [-1.4, 2.68, 1.52], "O110": [0.4, 1.05, 3.22], "O128": [-1.7, -1.39, 2.61], "Pt62": [-0.82, -2.84, -1.9]}}}, "other_minima_without_the_electronic_search": {"r²SCAN": [{"eV_higher": 0.55, "bonded_to": "one Pt"}, {"eV_higher": 0.79, "bonded_to": "two Pt"}, {"eV_higher": 1.25, "bonded_to": "one O"}]}, "electrons": {"HSE06": {"oxide_edges_nearest_the_defect_in_the_clean_stack_eV": {"valence": -2.33, "conduction": 3.23}, "those_edges_as_the_layer_of_defects_shifts_them_eV": {"valence": -2.46, "conduction": 3.09}, "peaks_that_it_adds_in_that_gap": "none found", "bader_electrons_gained_by_the_electrode": 0.47, "bader_charges": {"H214": 0.57, "O174": -1.34}, "their_changes_from_the_clean_stack": {"O174": 0.01}, "shift_of_the_oxide's_bands_eV_by_distance_from_that_interface": {"4 Å": -0.14, "8 Å": -0.13, "10 Å": -0.1, "13 Å": -0.08, "15 Å": -0.05}}, "LAK": {"oxide_edges_nearest_the_defect_in_the_clean_stack_eV": {"valence": -1.82, "conduction": 2.77}, "those_edges_as_the_layer_of_defects_shifts_them_eV": {"valence": -1.94, "conduction": 2.65}, "peaks_that_it_adds_in_that_gap": "none found", "bader_electrons_gained_by_the_electrode": 0.46, "bader_charges": {"H214": 0.56, "O174": -1.33}, "their_changes_from_the_clean_stack": {"O174": 0.02}, "shift_of_the_oxide's_bands_eV_by_distance_from_that_interface": {"4 Å": -0.12, "8 Å": -0.11, "10 Å": -0.09, "13 Å": -0.07, "15 Å": -0.04}}, "r²SCAN": {"oxide_edges_nearest_the_defect_in_the_clean_stack_eV": {"valence": -1.75, "conduction": 2.7}, "those_edges_as_the_layer_of_defects_shifts_them_eV": {"valence": -1.86, "conduction": 2.59}, "peaks_that_it_adds_in_that_gap": "none found", "bader_electrons_gained_by_the_electrode": 0.45, "bader_charges": {"H214": 0.56, "O174": -1.32}, "their_changes_from_the_clean_stack": {"O174": 0.01}, "spin_on_the_near_atoms_muB": 0.0, "shift_of_the_oxide's_bands_eV_by_distance_from_that_interface": {"4 Å": -0.11, "8 Å": -0.11, "10 Å": -0.08, "13 Å": -0.06, "15 Å": -0.04}}, "PBEsol": {"oxide_edges_nearest_the_defect_in_the_clean_stack_eV": {"valence": -1.53, "conduction": 2.36}, "those_edges_as_the_layer_of_defects_shifts_them_eV": {"valence": -1.62, "conduction": 2.27}, "peaks_that_it_adds_in_that_gap": "none found", "bader_electrons_gained_by_the_electrode": 0.41, "bader_charges": {"H214": 0.56, "O174": -1.28}, "their_changes_from_the_clean_stack": {"O174": -0.02}, "spin_on_the_near_atoms_muB": 0.0, "shift_of_the_oxide's_bands_eV_by_distance_from_that_interface": {"4 Å": -0.09, "8 Å": -0.09, "10 Å": -0.07, "13 Å": -0.05, "15 Å": -0.03}}}, "run_times": ["survey of an interstitial's places with the learned potential PET-MAD (214 atoms): 204 s on 16 vCPUs (AMD EPYC).", "search of the defect's forms with the learned potential PET-MAD (214 atoms): 174 s on 16 vCPUs (AMD EPYC).", "relaxation with r²SCAN, 7 runs (213 to 214 atoms): 173 to 650 s each on 16 vCPUs (AMD EPYC, Intel Xeon).", "single point with r²SCAN, 4 runs (213 to 214 atoms): 204 to 762 s each on 32 vCPUs (AMD EPYC).", "relaxations with a learned potential, and not DFT (214 atoms): 11 s on one shared H100.", "single point with HSE06, 3 runs (213 to 214 atoms): 77 to 437 s each on one H200.", "single point with LAK (213 atoms): 2,250 s on 32 vCPUs (AMD EPYC).", "single point with LAK, 2 runs (213 to 214 atoms): 438 to 518 s each on 16 vCPUs (AMD EPYC).", "single point with PBEsol, 2 runs (213 to 214 atoms): 351 to 440 s each on 32 vCPUs (AMD EPYC)."]}